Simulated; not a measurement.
{"formula": "La18Co28In3", "space_group": "I4/mmm", "property": "magnetic moments under pressure", "method": {"name": "r²SCAN, from cells of slightly less and more volume with the shape and atoms relaxed, at 0 K", "program": "dft", "known_error": "In our tests of r²SCAN on three strongly magnetic metals, the net moment's fall with pressure was within 12% of the measured one in two of them, but three times too small in YFe₂, and in 29 crystals whose d ln m/d ln V was 1 or more, another meta-GGA found no magnetic order in half, and typically differed by a factor of two in the rest."}, "notes": ["The remaining notes are on the crystal's structure and ground state.", "r²SCAN puts the magnetic metals Cr, Fe and Co too low in energy beside many of their compounds, so one that has been made can seem unstable, most of all where that element is among its competing phases.", "r²SCAN can give a metal moments that are too large, or that the real one lacks, and can choose the wrong order."], "values": {"log_moment_slope_with_log_volume": 0.74, "hydrostatic_bulk_modulus_GPa": 71.2}, "structure": {"cell": {"a": 14.485, "c": 9.585}, "sites": [["La", "4c", 0, 0.5, 0], ["La", "8i", 0.2395, 0, 0], ["La", "8j", 0.2731, 0.5, 0], ["La", "16m", 0.1634, 0.1634, 0.2381], ["Co", "8h", 0.2546, 0.2546, 0], ["Co", "16n", 0, 0.3594, 0.2504], ["Co", "32o", 0.1447, 0.3515, 0.376], ["In", "2a", 0, 0, 0], ["In", "4e", 0, 0, 0.3305]], "relaxed_in": "r²SCAN", "starting_structure": "a calculated one from the Materials Project"}, "ground_state": {"method": "r²SCAN", "program": "dft", "energy_above_hull_meV_per_atom": 33, "magnetic_order": "ferromagnetic"}, "notes_on_the_results": {"notes": ["With 2% less and more volume (steps of 0.02 in ln V), and the shape and atoms relaxed, in the same magnetic order, the pressure changes by +1.49 and −1.36 GPa, which is a bulk modulus of 71.2 GPa. Each 1% of volume changes a by 0.36% and c by 0.27%.", "The integral of the spin density's size, which is 1.22 μB per atom, changes by −1.51% when squeezed and by +1.45% when stretched, so d ln m/d ln V is 0.74. The net moment changes by −0.281 and +0.255 μB per formula unit."]}, "run_times": {"this_property": ["r²SCAN relaxation in a fixed cell, 5 runs (49 atoms, 96 k-points, spin-polarised): from 4.0 min (4 steps) to 11 min (3 steps) on 16 vCPUs, summing to 41 min."]}}